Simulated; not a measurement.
{"formula": "Ca4RhIr", "space_group": "C2/c", "property": "orbital make-up of the electronic states", "method": {"name": "r²SCAN, with Löwdin's projections of the states", "program": "our DFT code", "known_error": "In our tests on 61 crystals, our DFT code and VASP agreed within 0.05 eV on a centre and 1 point on a share nine times in ten, but another choice of orbitals often changes a share by 10 to 60% of itself, and typically moves a centre by 0.1 eV, or by 0.3 for an early metal's d and 0.7 for a metal's p."}, "notes": ["Our DFT code projects the states on free atoms' orbitals, made orthogonal by Löwdin's method, and our own script averages over energy, so counts and shares are approximate.", "A shell's centre is the mean energy of the middle 80% of its filled states, over all its element's atoms, and its marks are the means around their 10% and 90% points. Its count includes its share of the bonds, so a formally empty shell has one too.", "Energies are from the Fermi level, and states are counted down to −12 eV. A shell may have gaps between its marks, so its centre is a mean and needn't be a level. Weight in a distant band can pull a mark far out, and the centre too.", "Densities of states are of both spins, and are converged to about 5%, except beside narrow peaks and in dips. Those at the Fermi level are averaged over about 0.1 eV, so beside a steep edge they take in its tail.", "The empty d shell of Ca is projected on for the shares, and not for the counts.", "The d shell of Ca is wide enough to take in part of the neighbours' states, so its weight at the Fermi level can be too high.", "These states are calculated without spin–orbit coupling, which would split Ir 5d."], "caution": "Some of these results are doubtful; see the notes after them.", "structure": {"cell": {"a": 9.063, "b": 13.144, "c": 6.295, "beta": 123.58}, "sites": [["Ca", "8f", 0.1304, 0.1795, 0.0934], ["Ca", "8f", 0.194, 0.4436, 0.2598], ["Rh", "4e", 0, 0.0047, 0.25], ["Ir", "4e", 0, 0.6374, 0.25]], "relaxed_in": "r²SCAN", "starting_structure": "a calculated one from the Alexandria database"}, "values": {"filled_shells": {"Rh 4d": {"electrons_per_atom": 9.0, "centre_eV": -1.67, "lower_mark_eV": -2.3, "upper_mark_eV": -0.9}, "Ir 5d": {"electrons_per_atom": 8.9, "centre_eV": -1.64, "lower_mark_eV": -2.1, "upper_mark_eV": -1.2}}, "states_at_the_fermi_level_per_eV_per_atom": 0.39, "mean_states_per_eV_per_atom_in_ranges_from_the_fermi_level": {"−1.5 to 0 eV": 1.01, "−0.3 to 0 eV": 0.42, "0 to 0.3 eV": 0.4, "0 to 1.5 eV": 0.5}, "shares_at_the_fermi_level_percent": {"Ca 3d": 41, "Rh 4d": 11, "Ir 5d": 8, "the rest": 40}, "states_at_the_fermi_level_per_eV_per_atom_of_its_element": {"Ca 3d": 0.24, "Rh 4d": 0.25, "Ir 5d": 0.19}}, "ground_state": {"method": "r²SCAN", "program": "our DFT code", "energy_above_hull_meV_per_atom": 20, "magnetic_order": "none"}, "notes_on_the_results": {"notes": ["Within 1.5 eV of the Fermi level the density of states, per eV and atom and averaged over about 0.1 eV, is highest (3.50) at the lower end of that range. Within 1.5 eV of the Fermi level it is lowest (0.38) at −0.05 eV.", "The rest of the states lies in shells that aren't named, such as most elements' outer s, or in no orbital, as between the atoms. At the Fermi level it is so large that the named shells are a poor description. Most metals' empty p shells aren't projected on, so their neighbours' counts and shares take in part of that weight."]}, "run_times": {"this_property": ["Our DFT code, r²SCAN single point with density of states, 2 runs (12 atoms, 7×7×7 k-mesh, 12×12×12 k-mesh for the density of states): 60 to 77 s each on 16 vCPUs (AMD EPYC).", "Of these, the runs added for the analysis of the shells (methods run: r²SCAN) used 21 vCPU-minutes.", "Of these, the runs added for the analysis of the Fermi level (methods run: r²SCAN) used 16 vCPU-minutes.", "A calculation may also rest on runs that weren't added for it."]}}